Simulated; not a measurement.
{"formula": "Pd12Cu6Se", "space_group": "R-3", "property": "relaxed structure and formation energy", "method": {"name": "r²SCAN", "program": "dft", "known_error": "On alloys and other crystals with few anions or none in our tests, it missed measured formation enthalpies by 0.05 eV per atom and volumes by 1.5% on average. Its competing phases and elements may have used any of our builds. Put on one zero, their energies agreed within 0.13 meV per atom in nine of ten, but about one magnetic run in fifty ended in another state."}, "notes": ["A learned potential took the relaxation's first steps, and DFT finished it. No distortion of lower symmetry was looked for, except any that an order of spins or orbitals brings, so the crystal may be unstable against one.", "The hull is built from a list of measured and predicted phases of these elements, in the same method. Most of those were relaxed by a learned potential and then loosely by DFT, which in a few left the potential's cell as it was.", "In our tests the cohesive energies of 22 transition metals missed by 0.4 eV per atom on average, and a compound carries its elements' errors in proportion.", "The states at the Fermi level are averaged over about 0.1 eV.", "A label such as Pd1 counts that element's sites, in the structure's order.", "The formation energy is relative to fcc Pd (ferromagnetic in r²SCAN, unlike the real metal; the moments lower that metal by about 10 meV per Pd atom), fcc Cu and trigonal Se.", "Our list of phases has no other structure of this formula, so none was compared."], "structure": {"cell": {"a": 11.797, "c": 6.654}, "sites": [["Pd", "18f", 0.0137, 0.143, 0.6624], ["Pd", "18f", 0.066, 0.5603, 0.6716], ["Cu", "18f", 0.0337, 0.2803, 0.3315], ["Se", "3a", 0, 0, 0]], "relaxed_in": "r²SCAN", "before_relaxation": {"source": "a calculated one from the Alexandria database", "space_group": "R-3", "cell": {"a": 11.935, "c": 6.736}, "sites": [["Pd", "18f", 0.0137, 0.1427, 0.6625], ["Pd", "18f", 0.0664, 0.5607, 0.6707], ["Cu", "18f", 0.0339, 0.2802, 0.3314], ["Se", "3a", 0, 0, 0]]}}, "values": {"formation_energy_eV_per_atom": -0.063, "energy_above_hull_meV_per_atom": 60, "cohesive_energy_eV_per_atom": 4.02, "band_gap_eV": 0.0, "states_at_fermi_level_per_eV_per_atom": 0.83, "unenhanced_sommerfeld_coefficient_mJ_per_K2_per_mol_of_atoms": 1.97, "density_g_per_cm3": 10.79, "volume_Å3_per_atom": 14.07, "magnetic_order": "none", "dimensions_of_bonding": 3, "is_polar": false, "nearest_neighbours_Å": {"Pd–Pd": 2.64, "Pd–Cu": 2.65, "Pd–Se": 2.75}, "neighbours": {"Pd1": "7 Pd at 2.64 to 2.80 Å, 4 Cu (1 at 2.65, 2 at 2.67 and 1 at 2.75 Å) and 1 Se at 2.77 Å", "Pd2": "6 Pd at 2.64 to 2.80 Å, 5 Cu at 2.67 to 2.72 Å and 1 Se at 2.75 Å", "Cu": "9 Pd at 2.65 to 2.75 Å and 3 Cu (2 at 2.70 and 1 at 2.73 Å) [cuboctahedron]", "Se": "12 Pd (6 at 2.75 and 6 at 2.77 Å) [SePd₁₂ cuboctahedron]"}, "lowest_mixture_of_other_formulas": [{"formula": "PdCu", "space_group": "Pm-3m", "share_of_atoms": 0.632, "formation_energy_eV_per_atom": -0.124, "structure_is_from": "the Materials Project"}, {"formula": "Pd4Se", "space_group": "P-42_1c", "share_of_atoms": 0.263, "formation_energy_eV_per_atom": -0.174, "structure_is_from": "the Materials Project"}, {"formula": "Pd", "share_of_atoms": 0.105}], "energy_above_that_mixture_meV_per_atom": 60}, "notes_on_the_results": {"notes": ["No lower state came from starting with parallel or opposed spins."]}, "run_times": {"relaxation_and_ground_state": ["The learned potential PET-MAD, first guess at the structure, which DFT may not use (19 atoms): 10 s on 4 vCPUs (AMD EPYC).", "r²SCAN single point, 2 runs (19 atoms): 31 s (135 k-points, light settings) and 37 s (32 k-points, spin-polarised) on 4 vCPUs (Intel Xeon).", "r²SCAN single point, 10 runs: from 10 s (19 atoms, 160 k-points, light settings) to 55 s (19 atoms, 135 k-points, spin-polarised, light settings) on 16 vCPUs (Intel Xeon), summing to 4.7 min.", "r²SCAN relaxation (19 atoms, 175 k-points, 4 steps): 27 s on 16 vCPUs (Intel Xeon).", "r²SCAN single point with band energies (19 atoms, 200 k-points, bands at 154 k-points): 69 s on 16 vCPUs (Intel Xeon).", "Together these used 1.8 vCPU-hours."]}}